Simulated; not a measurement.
{"formula": "Mn13Fe2", "space_group": "P-1", "property": "relaxed structure and formation energy", "method": {"name": "r²SCAN", "program": "dft", "known_error": "On magnetic metals in our tests, it missed measured formation enthalpies by 0.08 eV per atom and volumes by 2% on average. Its competing phases and elements may have used any of our builds. Put on one zero, their energies agreed within 0.13 meV per atom in nine of ten, but about one magnetic run in fifty ended in another state."}, "notes": ["A learned potential took the relaxation's first steps, and DFT finished it. No distortion of lower symmetry was looked for, except any that an order of spins or orbitals brings, so the crystal may be unstable against one.", "The hull is built from a list of measured and predicted phases of these elements, in the same method. Most of those were relaxed by a learned potential and then loosely by DFT, which in a few left the potential's cell as it was.", "In our tests the cohesive energies of 22 transition metals missed by 0.4 eV per atom on average, and a compound carries its elements' errors in proportion.", "The states at the Fermi level are averaged over about 0.1 eV.", "A label such as Mn1 counts that element's sites, in the structure's order.", "The formation energy is relative to antiferromagnetic δ-Mn (lower in r²SCAN than its usual form) and ferromagnetic bcc Fe.", "Our list of phases has no other structure of this formula, so none was compared.", "r²SCAN puts the magnetic metals Cr, Fe and Co too low in energy beside many of their compounds, so one that has been made can seem unstable, most of all where that element is among its competing phases. In our tests, the formation energies of CoSb, Co₂P, Zr₂Co, HfCo₂, FeGe, FeSi and Cr₃Si lay about 0.1 to 0.2 eV per atom above measured ones, but those of Pt's alloys with Cr or Fe (CrPt₃, FePt, FePt₃ and Fe₃Pt) lay about as far below.", "r²SCAN can give a metal moments that are too large, or that the real one lacks, and can choose the wrong order.", "r²SCAN's large moments on Mn made several metals' volumes over 5% too large in our tests."], "caution": "Some of these results are doubtful; see the notes after them.", "values": {"formation_energy_eV_per_atom": 0.04, "energy_above_hull_meV_per_atom": 40, "cohesive_energy_eV_per_atom": 3.38, "band_gap_eV": 0.0, "states_at_fermi_level_per_eV_per_atom": 0.56, "unenhanced_sommerfeld_coefficient_mJ_per_K2_per_mol_of_atoms": 1.32, "density_g_per_cm3": 6.48, "volume_Å3_per_atom": 14.11, "magnetic_order": "antiferromagnetic", "kind_of_order_is_decided_in_this_method": true, "net_moment_μB_per_formula_unit": 0.0, "dimensions_of_bonding": 3, "is_polar": false, "nearest_neighbours_Å": {"Mn–Fe": 2.55, "Mn–Mn": 2.58}, "neighbours": {"Mn1": "12 Mn (6 at 2.61 to 2.62 and 6 at 2.98 to 3.08 Å) and 2 Fe at 2.74 Å", "Mn2": "12 Mn at 2.60 to 3.12 Å and 2 Fe at 2.74 and 3.06 Å", "Mn3": "12 Mn at 2.59 to 3.09 Å and 1 Fe at 2.73 Å", "Mn4": "12 Mn at 2.58 to 3.08 Å and 2 Fe at 2.75 and 3.12 Å", "Mn5": "2 Fe at 2.55 and 2.57 Å and 12 Mn at 2.60 to 3.15 Å", "Mn6": "13 Mn at 2.61 to 3.09 Å and 1 Fe at 3.05 Å", "Mn7": "3 Fe (2 at 2.58 and 1 at 3.04 Å) and 11 Mn at 2.60 to 3.15 Å", "Fe": "13 Mn at 2.55 to 3.12 Å and 1 Fe at 2.60 Å"}, "lowest_mixture_of_other_formulas": [{"formula": "Mn", "share_of_atoms": 0.867}, {"formula": "Fe", "share_of_atoms": 0.133}], "energy_above_that_mixture_meV_per_atom": 40}, "structure": {"cell": {"a": 6.607, "b": 5.088, "c": 8, "alpha": 114.37, "beta": 120.25, "gamma": 78.71}, "sites": [["Mn", "1a", 0, 0, 0], ["Mn", "2i", 0.0733, 0.4633, 0.3344], ["Mn", "2i", 0.1287, 0.9347, 0.664], ["Mn", "2i", 0.1937, 0.3989, -0.0032], ["Mn", "2i", 0.3328, 0.3354, 0.6711], ["Mn", "2i", 0.3969, 0.8011, 1.0025], ["Mn", "2i", 0.4676, 0.2745, 0.3313], ["Fe", "2i", 0.2961, 0.8827, 0.3533]], "relaxed_in": "r²SCAN", "before_relaxation": {"source": "a calculated one from the Alexandria database", "space_group": "P-1", "cell": {"a": 5.577, "b": 5.577, "c": 6.626, "alpha": 114.72, "beta": 114.85, "gamma": 90.16}, "sites": [["Mn", "1a", 0, 0, 0], ["Mn", "2i", 0.061, 0.4722, 0.3259], ["Mn", "2i", 0.1412, 0.9425, 0.6766], ["Mn", "2i", 0.2, 0.3961, 0.0004], ["Mn", "2i", 0.3292, 0.3279, 0.6527], ["Mn", "2i", 0.3943, 0.7983, 0.9998], ["Mn", "2i", 0.466, 0.2606, 0.3239], ["Fe", "2i", 0.2648, 0.8586, 0.326]]}}, "notes_on_the_results": {"notes": ["The crystal's relaxation moved far from the starting structure."]}, "run_times": {"relaxation_and_ground_state": ["The learned potential PET-OMat, first guess at the structure, which DFT may not use (15 atoms): 10 s on 4 vCPUs (AMD EPYC).", "r²SCAN single point (15 atoms, 4×4×4 k-mesh, spin-polarised): 5.6 min on 16 vCPUs (AMD EPYC).", "r²SCAN single point, 4 runs (15 atoms, 294 k-points, spin-polarised, light settings): 3.5 to 11 min each on one H100 GPU, summing to 24 min.", "r²SCAN relaxation (15 atoms, 294 k-points, spin-polarised, 9 steps): 8 s on one H100 GPU.", "r²SCAN relaxation, 12 runs (spin-polarised): from 53 s (15 atoms, 6×6×6 k-mesh, 4 steps) to 4.3 min (30 atoms, 108 k-points, 13 steps) on 16 vCPUs, summing to 26 min.", "r²SCAN single point, 40 runs (spin-polarised): from 42 s (15 atoms, 240 k-points, light settings) to 6.0 min (15 atoms, 288 k-points, light settings) on 4 vCPUs, summing to 93 min.", "r²SCAN single point, 27 runs (spin-polarised, light settings): from 19 s to 1.9 min (both of those: 15 atoms, 280 k-points) on 16 vCPUs, summing to 17 min.", "r²SCAN single point, 4 runs (spin-polarised): from 4 s (30 atoms, 120 k-points, light settings) to 5 s (30 atoms, 245 k-points) on one H100 GPU, summing to 17 s.", "r²SCAN single point, with its SCF unconverged (15 atoms, 294 k-points, spin-polarised, light settings): 14 min on 4 vCPUs (Intel Xeon 6975P-C).", "r²SCAN single point, with its SCF unconverged (15 atoms, 294 k-points, spin-polarised, light settings): 6.4 min on 16 vCPUs (AMD EPYC).", "r²SCAN single point with band energies, 2 runs (30 atoms, 245 k-points, bands at 152 k-points, spin-polarised): 2.0 to 3.2 min each on 16 vCPUs (AMD EPYC).", "Together these used 23 vCPU-hours and 24 min of an H100."]}}